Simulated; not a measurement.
{"formula": "Pa2O2SeS2", "space_group": "R-3m", "property": "electric field gradients and quadrupole couplings", "method": {"name": "r²SCAN+rVV10", "program": "dft", "known_error": "In our tests on 74 crystals, 83 quadrupole couplings of various elements lay typically 10% from the measured ones, and within 25% four times in five, though small ones can be far off."}, "notes": ["The gradients are for atoms at rest. Vzz is the tensor's principal value of largest size. A coupling is the size of eQVzz/h, for the isotope's tabulated quadrupole moment Q (Stone, IAEA, INDC(NDS)-0833, 2021). The gradients are calculated with harder PAW data than usual, which can change the gradients at elements other than Pa by about a tenth.", "Spin–orbit coupling is left out, which can move the gradients at and beside Pa. In our tests it moved some heavy elements' by next to nothing, and Bi's in Bi₂Se₃ by over half.", "The remaining notes are on the crystal's structure and ground state.", "Few compounds of Pa have been made, so a missing competing phase is likelier than usual.", "With spin–orbit coupling a gap in r²SCAN+rVV10 is usually too narrow, so it needn't be nearer the real one than the gap without."], "caution": "The crystal's structure or ground state is in some doubt; see the notes after the results.", "values": {"sites": {"Pa": {"Vzz_1e21_V_per_m2": 66.8, "asymmetry": 0.0, "Vzz_axis": "along c"}, "O": {"Vzz_1e21_V_per_m2": -2.6, "asymmetry": 0.0, "isotope": "17O", "quadrupole_coupling_size_MHz": 1.61, "highest_NQR_line_MHz": 0.483}, "Se": {"Vzz_1e21_V_per_m2": 7.91, "asymmetry": 0.0}, "S": {"Vzz_1e21_V_per_m2": 3.75, "asymmetry": 0.0, "isotope": "33S", "quadrupole_coupling_size_MHz": 6.29, "highest_NQR_line_MHz": 3.15}}}, "structure": {"cell": {"a": 3.832, "c": 32.101}, "sites": [["Pa", "6c", 0, 0, 0.4036], ["O", "6c", 0, 0, 0.2695], ["Se", "3a", 0, 0, 0], ["S", "6c", 0, 0, 0.1212]], "relaxed_in": "r²SCAN+rVV10", "starting_structure": "a calculated one from the Alexandria database"}, "ground_state": {"method": "r²SCAN+rVV10", "program": "dft", "energy_above_hull_meV_per_atom": 18, "magnetic_order": "none"}, "notes_on_the_results": {"notes": ["The remaining notes are on the crystal's structure and ground state.", "At its size, the gap in r²SCAN+rVV10 is typically 20 to 40% too narrow, by our tests, and can be under half the real one."]}, "run_times": {"this_property": ["r²SCAN+rVV10 single point with electric field gradients (7 atoms, 432 k-points, 800 eV cutoff): 65 s on 4 vCPUs (Intel Xeon)."]}}